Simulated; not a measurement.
{"material": "amorphous Ti₀.₉P₀.₁O₂.₀₅ on GaN", "family": "amorphous insulators on GaN and silicon carbide", "design": {"channel": "GaN", "host": "Ti", "guest": "P", "share": 0.1, "nitrogen": 0}, "what": "one cell of amorphous Ti₀.₉P₀.₁O₂.₀₅", "formula": "Ti31O72P4", "method": "Quenched from the melt with the learned potential PET-MAD, which also gave the vibrations, and relaxed with its cell in r²SCAN (our DFT code). The gap with vibrations is from one snapshot, so its difference from the gap at rest is noisy. A gap is at Γ. It passes over one filled level for every 20 anions, and up to as many empty ones that are spread over fewer than ten atoms. The number of empty levels that are passed over is 1 in r²SCAN, 1 in HSE06, and in dielectric-dependent PBE0 0 at rest and 0 in the snapshot. So those four gaps may not all end on the same level. With no empty level passed over in each, and the same filled ones, the gaps would be 3.45, 4.69, 5.70 and 5.29 eV. Our DFT code is version 0.2.0, and VASP is version 6.6.1, in our patched build r10. PET-MAD gives forces in two ways, as the gradient of its energy and by a quicker direct prediction, which needn't agree with it. This cell was quenched with the gradient, and the glasses in the method's own check against measurements with the direct forces. The optical permittivity is from r²SCAN in VASP.", "check_against_measurements": {"summary": "Barriers for holes were compared with 18 photoemission values from three groups, mostly of simple oxides on GaN. A change of insulator within one group's values was 0.63 eV off, against 1.03 eV for predicting no change, but among the metal oxides alone it was hardly better than predicting no change. Barriers for electrons failed the same check (1.6 eV off, no better than no change), and oxynitrides, the interface's own dipole and the other properties are unchecked.", "properties": {"barrier for holes": {"bar": "missed, with an error in a change of 0.63 eV, where 0.5 was allowed and predicting no change gives 1.03", "least_change_taken_as_resolved": "0.65 eV"}}, "failed": {"barrier for electrons": "an error in a change of 1.63 eV, against a bar of 0.50 and 1.60 for predicting no change"}}, "known_limit": "Against 12 measured cases on GaN and SiC, ten of this method's conduction edges were within about 0.8 eV, as often high as low. MgO's was about 3 eV too low, and that of an oxide of Al and Ti 1.5 eV too high. So a change in the barrier for electrons between insulators was no better than predicting none.", "caveats": ["By our own rule, a cell is partly crystallised if its cations' strongest Bragg peak is over half a perfect crystal's. Glassy ones have 0.15 to 0.4 of it, and some lie between.", "The hybrid's gaps of these glasses can miss those of real films by about 2 eV either way. Silica's is 9.9 eV against a measured 8.9 (Afanas'ev and Stesmans, 2000), and MgO's barriers on GaN are 2.3 eV for holes and 0.1 for electrons, against a measured 1.2 and 2.8 (Supardan and colleagues, 2019)."], "quench_ps": 14.1, "partly_crystallised": false, "density_g_cm3": 2.659, "optical_permittivity_zz": 3.654, "gap_ev": {"r2scan": 3.53, "hse06": 4.762, "dielectric_dependent_pbe0": 5.696, "dielectric_dependent_pbe0_with_vibrations": 5.285}, "cations": {"P": {"anions_around": 4.0, "median_bond_angstrom": 1.531}, "Ti": {"anions_around": 4.935, "median_bond_angstrom": 1.876}}, "largest_force_left_ev_angstrom": 0.038, "structure_from_learned_potential": {"lattice_angstrom": [[11.94, 0.0, 0.0], [0.0, 11.94, 0.0], [0.0, 0.0, 11.94]], "sites_fractional": [["Ti", 0.0348, 0.2756, 0.1258], ["O", 0.1608, 0.5231, 0.6531], ["O", 0.9448, 0.4979, 0.7956], ["Ti", 0.7133, 0.1971, 0.8367], ["O", 0.3878, 0.6497, 0.8257], ["O", 0.521, 0.7656, 0.6174], ["O", 0.2004, 0.6243, 0.238], ["O", 0.3836, 0.457, 0.2343], ["O", 0.5734, 0.9054, 0.8721], ["O", 0.5924, 0.8067, 0.1572], ["O", 0.4015, 0.923, 0.6895], ["O", 0.045, 0.9328, 0.683], ["O", 0.1625, 0.1226, 0.7256], ["O", 0.2902, 0.2687, 0.8422], ["Ti", 0.5921, 0.9217, 0.0292], ["P", 0.216, 0.0886, 0.1871], ["Ti", 0.3192, 0.5981, 0.9515], ["O", 0.9134, 0.2422, 0.0435], ["Ti", 0.0707, 0.5789, 0.7616], ["Ti", 0.4414, 0.8238, 0.2107], ["O", 0.3968, 0.0589, 0.8735], ["Ti", 0.1013, 0.9982, 0.8079], ["Ti", 0.8415, 0.8882, 0.4191], ["O", 0.7053, 0.9763, 0.234], ["O", 0.6147, 0.3758, 0.5553], ["O", 0.7131, 0.335, 0.7401], ["O", 0.622, 0.9771, 0.6498], ["Ti", 0.9344, 0.1893, 0.4028], ["O", 0.0747, 0.1304, 0.9151], ["O", 0.0607, 0.3181, 0.7326], ["O", 0.4172, 0.4945, 0.6415], ["O", 0.0494, 0.2051, 0.5002], ["Ti", 0.6025, 0.0519, 0.3171], ["Ti", 0.5776, 0.4208, 0.7009], ["O", 0.4267, 0.6929, 0.2872], ["Ti", 0.3726, 0.0263, 0.412], ["O", 0.9142, 0.035, 0.0897], ["O", 0.4532, 0.5486, 0.0156], ["O", 0.2657, 0.715, 0.03], ["Ti", 0.2775, 0.4623, 0.5791], ["P", 0.7168, 0.0238, 0.5794], ["O", 0.8449, 0.7073, 0.1451], ["P", 0.4067, 0.8273, 0.6002], ["Ti", 0.9146, 0.1186, 0.9526], ["Ti", 0.7426, 0.2981, 0.5641], ["Ti", 0.4325, 0.423, 0.0945], ["O", 0.875, 0.2296, 0.829], ["Ti", 0.9116, 0.3595, 0.7445], ["O", 0.8237, 0.9529, 0.5842], ["O", 0.2578, 0.3119, 0.575], ["Ti", 0.5848, 0.227, 0.0941], ["Ti", 0.9389, 0.8279, 0.6551], ["Ti", 0.745, 0.8247, 0.2073], ["O", 0.5643, 0.1456, 0.7924], ["Ti", 0.1782, 0.1824, 0.5785], ["O", 0.605, 0.1794, 0.2408], ["O", 0.2659, 0.0423, 0.0768], ["O", 0.1167, 0.0126, 0.2213], ["O", 0.1758, 0.2058, 0.1563], ["O", 0.6782, 0.2491, 0.9696], ["O", 0.327, 0.7299, 0.6238], ["O", 0.929, 0.7986, 0.5005], ["O", 0.0166, 0.7094, 0.7106], ["O", 0.9733, 0.193, 0.2539], ["O", 0.262, 0.0835, 0.506], ["O", 0.9157, 0.7589, 0.9545], ["O", 0.0407, 0.7881, 0.1208], ["O", 0.7355, 0.7951, 0.3565], ["O", 0.3889, 0.8828, 0.4862], ["Ti", 0.115, 0.4794, 0.0284], ["O", 0.0029, 0.5965, 0.0515], ["O", 0.4386, 0.2622, 0.0238], ["O", 0.4301, 0.8757, 0.0465], ["O", 0.2102, 0.9178, 0.8783], ["O", 0.0925, 0.3422, 0.9669], ["O", 0.2886, 0.525, 0.4437], ["O", 0.5696, 0.0649, 0.0529], ["O", 0.7774, 0.0571, 0.8894], ["O", 0.4787, 0.9503, 0.2907], ["O", 0.9679, 0.9667, 0.8877], ["O", 0.4904, 0.1038, 0.435], ["O", 0.302, 0.092, 0.2792], ["O", 0.1618, 0.5661, 0.8877], ["O", 0.6934, 0.0153, 0.4521], ["O", 0.9003, 0.8826, 0.2668], ["Ti", 0.329, 0.5752, 0.3068], ["Ti", 0.3277, 0.9604, 0.9657], ["O", 0.5713, 0.3744, 0.1328], ["O", 0.8728, 0.3699, 0.5993], ["O", 0.266, 0.4679, 0.0419], ["O", 0.8231, 0.8318, 0.7631], ["Ti", 0.459, 0.6362, 0.6955], ["O", 0.7986, 0.2514, 0.4285], ["Ti", 0.5184, 0.9947, 0.7702], ["Ti", 0.1403, 0.2503, 0.8411], ["Ti", 0.8357, 0.8869, 0.8995], ["P", 0.948, 0.7107, 0.0687], ["O", 0.2823, 0.8481, 0.2151], ["O", 0.5951, 0.5663, 0.7284], ["O", 0.7416, 0.8768, 0.0269], ["O", 0.7387, 0.1442, 0.6213], ["Ti", 0.9601, 0.0186, 0.2278], ["O", 0.9136, 0.0405, 0.3907], ["O", 0.4921, 0.3516, 0.8085], ["Ti", 0.1886, 0.7496, 0.1563], ["Ti", 0.4324, 0.2295, 0.8722], ["O", 0.057, 0.4155, 0.1619]]}, "structure_after_r2scan": {"lattice_angstrom": [[11.893, 0.306, 0.033], [0.306, 12.126, 0.141], [0.033, 0.141, 11.96]], "sites_fractional": [["Ti", 0.0267, 0.2754, 0.1215], ["O", 0.1565, 0.5193, 0.6496], ["O", 0.9436, 0.4939, 0.7934], ["Ti", 0.7095, 0.1947, 0.8304], ["O", 0.3793, 0.65, 0.8266], ["O", 0.5184, 0.7596, 0.6206], ["O", 0.2088, 0.6308, 0.2475], ["O", 0.3902, 0.4611, 0.235], ["O", 0.5806, 0.9052, 0.8707], ["O", 0.6017, 0.8109, 0.1614], ["O", 0.4038, 0.9244, 0.6909], ["O", 0.0534, 0.9288, 0.6874], ["O", 0.1635, 0.1191, 0.7246], ["O", 0.2887, 0.262, 0.8381], ["Ti", 0.596, 0.92, 0.0287], ["P", 0.2132, 0.0881, 0.1834], ["Ti", 0.312, 0.592, 0.9496], ["O", 0.9113, 0.2445, 0.0345], ["Ti", 0.0667, 0.574, 0.7604], ["Ti", 0.4477, 0.8235, 0.213], ["O", 0.3978, 0.057, 0.8723], ["Ti", 0.1062, 0.9968, 0.8088], ["Ti", 0.8484, 0.8949, 0.4218], ["O", 0.7059, 0.9778, 0.2364], ["O", 0.6077, 0.3809, 0.5544], ["O", 0.7037, 0.3309, 0.7367], ["O", 0.6238, 0.9791, 0.6468], ["Ti", 0.9328, 0.1903, 0.4009], ["O", 0.0762, 0.1284, 0.9147], ["O", 0.0602, 0.3131, 0.7264], ["O", 0.4088, 0.4938, 0.647], ["O", 0.0455, 0.2087, 0.4988], ["Ti", 0.5964, 0.0487, 0.3191], ["Ti", 0.5663, 0.4194, 0.7009], ["O", 0.4372, 0.6918, 0.2877], ["Ti", 0.3679, 0.0242, 0.4128], ["O", 0.9063, 0.0423, 0.0899], ["O", 0.4491, 0.5335, 0.0059], ["O", 0.2702, 0.7081, 0.032], ["Ti", 0.2759, 0.4568, 0.5779], ["P", 0.7175, 0.0289, 0.5788], ["O", 0.8553, 0.7156, 0.1502], ["P", 0.406, 0.8297, 0.6047], ["Ti", 0.9152, 0.12, 0.9484], ["Ti", 0.7381, 0.3016, 0.5655], ["Ti", 0.4301, 0.4167, 0.0948], ["O", 0.8725, 0.2283, 0.8232], ["Ti", 0.9106, 0.3588, 0.7427], ["O", 0.8296, 0.9613, 0.5862], ["O", 0.2571, 0.3094, 0.5726], ["Ti", 0.5812, 0.2199, 0.0909], ["Ti", 0.9447, 0.8342, 0.6588], ["Ti", 0.7526, 0.8294, 0.2156], ["O", 0.5628, 0.1419, 0.7912], ["Ti", 0.175, 0.1856, 0.5798], ["O", 0.592, 0.1735, 0.2398], ["O", 0.2703, 0.0453, 0.0757], ["O", 0.1142, 0.0148, 0.2128], ["O", 0.1709, 0.2056, 0.1522], ["O", 0.6727, 0.2413, 0.9644], ["O", 0.3218, 0.7412, 0.6299], ["O", 0.9385, 0.8059, 0.5049], ["O", 0.0155, 0.7073, 0.7134], ["O", 0.966, 0.1949, 0.2496], ["O", 0.2572, 0.0848, 0.5064], ["O", 0.9246, 0.7637, 0.9558], ["O", 0.0469, 0.7921, 0.1208], ["O", 0.7457, 0.8014, 0.365], ["O", 0.3887, 0.8831, 0.4887], ["Ti", 0.1114, 0.4746, 0.0268], ["O", 0.0137, 0.6031, 0.057], ["O", 0.4343, 0.2593, 0.0256], ["O", 0.4365, 0.8715, 0.0464], ["O", 0.2171, 0.917, 0.8837], ["O", 0.0927, 0.3407, 0.9615], ["O", 0.2971, 0.5256, 0.4463], ["O", 0.5676, 0.0612, 0.05], ["O", 0.7818, 0.0582, 0.8836], ["O", 0.4785, 0.9477, 0.2925], ["O", 0.9744, 0.9689, 0.8928], ["O", 0.4837, 0.098, 0.4359], ["O", 0.2951, 0.088, 0.2788], ["O", 0.1608, 0.5603, 0.8854], ["O", 0.6967, 0.021, 0.4516], ["O", 0.9052, 0.8888, 0.2695], ["Ti", 0.3404, 0.5781, 0.3104], ["Ti", 0.3327, 0.9605, 0.967], ["O", 0.5715, 0.365, 0.1277], ["O", 0.8656, 0.3729, 0.6007], ["O", 0.2603, 0.4648, 0.0492], ["O", 0.8281, 0.8409, 0.7655], ["Ti", 0.4485, 0.6346, 0.6959], ["O", 0.7968, 0.2546, 0.4307], ["Ti", 0.5199, 0.994, 0.769], ["Ti", 0.1391, 0.2466, 0.8406], ["Ti", 0.8415, 0.8937, 0.9009], ["P", 0.9571, 0.7174, 0.0715], ["O", 0.2872, 0.8493, 0.2088], ["O", 0.5855, 0.5599, 0.7305], ["O", 0.7481, 0.8829, 0.0282], ["O", 0.7308, 0.1468, 0.6205], ["Ti", 0.9569, 0.0246, 0.2262], ["O", 0.9169, 0.044, 0.3909], ["O", 0.4866, 0.346, 0.8098], ["Ti", 0.1961, 0.7508, 0.1578], ["Ti", 0.4326, 0.2243, 0.8734], ["O", 0.044, 0.4128, 0.1552]]}, "run_times": ["r²SCAN and HSE06 on the channel's crystal in our DFT code (4 atoms): 11 s on 16 vCPUs (Intel Xeon).", "melt and quench of the insulator on the channel with PET-MAD, 10 runs (287 atoms): 786 to 1,757 s each on 16 vCPUs (AMD EPYC, Intel Xeon).", "r²SCAN relaxation of the stack in our DFT code, 10 runs (377 atoms): 444 to 1,062 s each on 16 vCPUs (AMD EPYC, Intel Xeon).", "melt, quench and vibrations of the glass with PET-MAD, on its energy's gradient, 6 runs (107 atoms): 3,587 to 3,817 s each on 4 vCPUs (AMD EPYC).", "r²SCAN relaxation of the glass in our DFT code, 6 runs (107 atoms): 147 to 732 s each on 16 vCPUs (AMD EPYC, Intel Xeon).", "levels of the glass in our DFT code, once with HSE06 and twice with dielectric-dependent PBE0, 6 runs (107 atoms): 307 to 681 s each on 16 vCPUs (AMD EPYC, Intel Xeon)."]}